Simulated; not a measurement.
{"formula": "FeHP2O7", "space_group": "P2_1/c", "property": "orbital make-up of the electronic states", "method": {"name": "r²SCAN+U (U = 2.5 eV on Fe), with Löwdin's projections of the states", "program": "our DFT code", "known_error": "In our tests on eleven compounds of Cr to Ni, VASP's U, which acts on other orbitals than our DFT code's, gave the d states 1 to 9 points more of the valence edge, in one made the lowest empty state another band's, and moved the d states' centre up by up to 0.4 eV and the anion's p down by up to 0.6 in the five where those were compared, while another choice of orbitals often changes a share by 10 to 60% of itself."}, "notes": ["Our DFT code projects the states on free atoms' orbitals, made orthogonal by Löwdin's method, and our own script averages over energy, so counts and shares are approximate.", "A shell's centre is the mean energy of the middle 80% of its filled states, over all its element's atoms, and its marks are the means around their 10% and 90% points. Its count includes its share of the bonds, so a formally empty shell has one too.", "Energies are from the valence-band top, and states are counted down to −12 eV. A shell may have gaps between its marks, so its centre is a mean and needn't be a level. Weight in a distant band can pull a mark far out, and the centre too.", "The U lowers the filled states of the shell that it acts on and raises the empty ones, so these figures depend on its size.", "The shares of the highest filled and the lowest empty state are means over any states that are degenerate with them. Those within 0.3 eV can differ, since a flatter band nearby can outweigh that state.", "The rest of the states lies in shells that aren't named, such as most elements' outer s, or in no orbital, as between the atoms. Most metals' empty p shells aren't projected on, so their neighbours' counts and shares take in part of that weight.", "The remaining notes are on the crystal's structure and ground state.", "In our tests on oxides, the gap in r²SCAN with a U missed measured ones by 0.5 eV on average, and was about as often too wide as too narrow.", "r²SCAN+U can choose the wrong magnetic order, or give one to a crystal that really has none."], "caution": "Some of these results are doubtful; see the notes after them.", "values": {"filled_shells": {"Fe 3d": {"electrons_per_atom": 5.6, "centre_eV": -5.72, "lower_mark_eV": -7.6, "upper_mark_eV": -1.9}, "H 1s": {"electrons_per_atom": 0.4, "centre_eV": -7.68, "lower_mark_eV": -10.4, "upper_mark_eV": -4.7}, "P 3p": {"electrons_per_atom": 1.1, "centre_eV": -5.47, "lower_mark_eV": -8.8, "upper_mark_eV": -2.3}, "O 2p": {"electrons_per_atom": 5.1, "centre_eV": -3.05, "lower_mark_eV": -7.3, "upper_mark_eV": -0.6}}, "shares_within_0.3_eV_of_the_valence_band_top_percent": {"O 2p": 93, "Fe 3d": 5, "the rest": 2}, "shares_within_0.3_eV_of_the_conduction_band_bottom_percent": {"Fe 3d": 90, "O 2p": 8, "P 3p": 1, "the rest": 1}, "shares_of_the_highest_filled_state_percent": {"O 2p": 93, "Fe 3d": 5, "the rest": 1}, "shares_of_the_lowest_empty_state_percent": {"Fe 3d": 92, "O 2p": 6, "P 3p": 1, "the rest": 2}}, "structure": {"cell": {"a": 4.884, "b": 12.829, "c": 8.774, "beta": 114.86}, "sites": [["Fe", "4e", 0.09, 0.1248, 0.4934], ["H", "4e", 0.4391, 0.1744, 0.0996], ["P", "4e", 0.2202, 0.6718, 0.7495], ["P", "4e", 0.4045, 0.0415, 0.2482], ["O", "4e", 0.0279, 0.1469, 0.6974], ["O", "4e", 0.1395, 0.7471, 0.1131], ["O", "4e", 0.1807, 0.0927, 0.2998], ["O", "4e", 0.2861, 0.5226, 0.1029], ["O", "4e", 0.2849, 0.5687, 0.6663], ["O", "4e", 0.4355, 0.0968, 0.1007], ["O", "4e", 0.4813, 0.1992, 0.6023]], "relaxed_in": "r²SCAN+U (U = 2.5 eV on Fe)", "starting_structure": "a calculated one from the Materials Project"}, "ground_state": {"method": "r²SCAN+U", "program": "our DFT code", "energy_above_hull_meV_per_atom": 0, "magnetic_order": "antiferromagnetic"}, "notes_on_the_results": {"notes": ["What a shell has below the lowest energy that is counted, as in the 2s bands of N, O and F, is left out, so its count can be short. That limit may run through a band here, so the marks and centres of H 1s may depend on it."]}, "run_times": {"this_property": ["Our DFT code, r²SCAN+U single point with density of states (44 atoms, 60 k-points, 420-point k-mesh for the density of states, spin-polarised): 15 min on 16 vCPUs (AMD EPYC)."]}}